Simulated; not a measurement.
{"formula": "YSc2Ga4", "space_group": "I4/mmm", "property": "electric field gradients and quadrupole couplings", "method": {"name": "r²SCAN", "program": "dft", "known_error": "In our tests on 74 crystals, 83 quadrupole couplings of various elements lay typically 10% from the measured ones, and within 25% four times in five, though small ones can be far off."}, "notes": ["The gradients are for atoms at rest. Vzz is the tensor's principal value of largest size. A coupling is the size of eQVzz/h, for the isotope's tabulated quadrupole moment Q (Stone, IAEA, INDC(NDS)-0833, 2021)."], "caution": "Some of these results are doubtful; see the notes after them.", "structure": {"cell": {"a": 6.791, "c": 6.042}, "sites": [["Y", "2a", 0, 0, 0], ["Sc", "4d", 0, 0.5, 0.25], ["Ga", "8h", 0.3082, 0.3082, 0]], "relaxed_in": "r²SCAN", "starting_structure": "a calculated one from the Alexandria database"}, "values": {"sites": {"Y": {"Vzz_1e21_V_per_m2": 10.2, "asymmetry": 0.0}, "Sc": {"Vzz_1e21_V_per_m2": -0.51, "asymmetry": 0.0, "isotope": "45Sc", "quadrupole_coupling_size_MHz": 2.69, "highest_NQR_line_MHz": 0.576}, "Ga": {"Vzz_1e21_V_per_m2": 6.02, "asymmetry": 0.93, "Vzz_axis": "along c", "isotope": "69Ga", "quadrupole_coupling_size_MHz": 24.9, "highest_NQR_line_MHz": 14.1}}}, "ground_state": {"method": "r²SCAN", "program": "dft", "energy_above_hull_meV_per_atom": 54, "magnetic_order": "none"}, "notes_on_the_results": {"notes": ["By Löwdin's projections, Ga's p orbital along the axis of Vzz holds 0.74 electrons, and the two across it 0.84 each on average. These counts move charge from anions to cations, so they compare only between sites with like neighbours, and to about 0.03 electron. In our tests an imbalance of under 0.2 electron followed the gradient poorly.", "At Y and Sc, a coarser mesh of k-points may change the gradient by up to a quarter, or by 0.04 × 10²¹ V/m² where it is small.", "Where the asymmetry is near 1, Vzz's sign and axis say little.", "The remaining notes are on the crystal's structure and ground state.", "Another structure of this formula, one from Alexandria in space group Immm, lies 42 meV per atom below the crystal."]}, "run_times": {"this_property": ["r²SCAN single point with electric field gradients (7 atoms, 2,916 k-points): 10 s on 16 vCPUs (AMD EPYC).", "r²SCAN single point with electric field gradients (7 atoms, 11×11×11 k-mesh): 14 s on 4 vCPUs (AMD EPYC).", "r²SCAN single point (7 atoms, 9×9×9 k-mesh): 25 s on 4 vCPUs (Intel Xeon).", "Together these used 5.3 vCPU-minutes."]}}